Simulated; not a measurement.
{"film": "amorphous In–Ga oxide (In:Ga = 2:1)", "defect": "one added H", "method": "Plane-wave PAW DFT in VASP 6.6.1, with the potentials In_d, Ga_d_GW, Zn, O and H, at 450 eV, in a periodic amorphous cell of about 72 metal atoms, made self-consistent at the one k-point (¼, ¼, ¼). Each run begins with a rough one in PBEsol, which in a charged cell gives a BRMIX warning, as it starts from neutral atoms. Every run is a single point at a structure that r²SCAN relaxed in our DFT code, in a cell that a learned potential had quenched. A defect's structure is a minimum from a search about one site. It needn't be the lowest there, nor its charge the stable one. The cell has one defect for about 100 O, and a uniform background cancels any charge. Its O are matched to the perfect film's by the least movement, which also names any vacant site, and a distance from the defect is from the nearest of that site and its H. r²SCAN and LAK are meta-GGAs, and HSE06 is a screened hybrid. A shift is a core electron's binding energy, as XPS sees it, less its element's mean in the perfect cell. An initial-state shift has no hole, and is that of the depth of r²SCAN's 1s level, for the metals too. A shift with the hole comes from the cost in total energy of taking an electron from one atom's O 1s, In 3d, Ga 2p or Zn 2p shell and out of the cell, while the valence electrons relax, without spin, and the atoms and the other core electrons are held. That cost less the 1s level's depth is set against its mean over eight O, or two atoms of that metal, drawn at random from the perfect cell, and the difference is added to the initial-state shift. A defect's cell is aligned with the perfect one on the levels of the half of the atoms that lie furthest from the defect. The atoms described are any hydroxyl's O, the nearest metal to any H on metal and, where electrons are trapped, the nearby metal or pair of metals whose spheres gain most s electrons in r²SCAN. Beside an H, those must also match the metals that hold the electrons in our DFT code. If that leaves no O or no metal, the most changed one is added, which is that within 4 Å whose 1s level the defect moves most, up or down. In, Ga and Zn count as bonded to O within 2.65, 2.35 and 2.5 Å, and to H within 2.45, 2.2 and 2.25, and H to O within 1.3.", "film's_making": "The film is modelled by 8 cubic, periodic and stoichiometric cells of 180 atoms, with no surface and no hydrogen of their own. A learned potential cooled each from a melt, at 10 K/ps from 1,900 to 700 K, at no pressure. r²SCAN relaxed the cells to zero pressure, though a cube keeps a shear stress of about 1 GPa, and aged them: it put a vacancy (neutral, and +2) or a proton at each O, or a hydride beside each metal atom, relaxed, undid that and relaxed again, and kept any form that was over 0.04 eV lower with no O–O or metal–metal bond. A wider search can still find lower ones. A sputtered or ALD film isn't made so, and its structure may differ.", "known_errors": "An initial-state shift can have the wrong sign beside a defect: in our first 450 or so defects, r²SCAN's hole added 0.4 to 1.0 eV at a hydroxyl, and took 0.3 to 1.0 eV from a metal with trapped electrons, 0.2 ± 0.1 from a hydride's metal and 0.1 ± 0.2 from an O beside a vacancy. Beside a charged defect that was alone, with no free carriers, the shifts would be roughly 0.2 eV higher for each positive charge and lower for each negative one, which can be 100% of them, and that isn't added. The few drawn atoms leave the zero of the shifts with a hole unsure by about 0.04 eV, or 8% of a shift of 0.5 eV. In five defects' cells, a cutoff of 600 eV or four k-points moved r²SCAN's shifts by at most 0.01 eV, or 2% of their mean size. Between gases, such shifts were within about 5% of those of PySCF with all electrons, though each metal had only two or three gases. No larger cell was tried, and no second code has repeated a film.", "lab_check": "Against hydroxyls' measured O 1s shifts in eight crystalline hydroxides and oxyhydroxides, r²SCAN's were 14% (0.16 eV) off on average, mostly too small, which passes our bar of 25%. LAK's and HSE06's were 12% off. In amorphous InGaZnO₄, ZnGa₂O₄ and ZnAl₂O₄, seven separations of O 1s from a metal's line, less the same in that metal's own oxide, were 92% (0.23 eV) off in r²SCAN, which misses that bar, though the sources themselves scatter by 0.1 to 0.3 eV. The shifts of metal–metal bonds in GaSe and InSe had the right sign and were 33% too small, but are too few for a test. No shift at a vacancy or a hydride was checked.", "series": "XPS shifts: added H atoms in amorphous In–Ga oxide (In:Ga = 2:1)", "cell": {"name": "cell 1, site 125", "atoms_with_no_defect": "In48 Ga24 O108", "side_Å": 13.25, "film's_density_g/cm³": 6.44}, "charge": "−1", "hydrogen_is": "H on metal", "atoms_within_4_Å_of_the_defect_or_described_below,_by_their_numbers_in_this_cell,_xyz_in_Å": "H 180: 0.00 0.00 0.00; Ga 62: -0.91 0.36 -1.52; In 42: 1.52 -0.83 0.59; O 125: -2.44 0.22 -0.28; O 114: -0.69 2.22 -0.97; O 173: 0.22 -2.61 0.23; O 82: 2.56 0.76 -0.34; O 110: 0.80 0.22 -2.58; O 169: -1.23 -1.46 -2.14; In 35: -0.54 2.61 1.08; O 163: -1.50 -0.90 2.30; O 91: 1.12 1.85 2.05; Ga 57: -1.26 -2.43 1.28; Ga 48: 2.21 1.27 -2.08; O 126: 1.71 -1.15 2.61; In 13: 0.43 -2.74 -1.88; O 75: 2.56 -2.01 -1.00; O 74: -1.90 1.81 2.47; Ga 54: -3.52 -1.31 -0.18; Ga 67: -3.01 0.33 2.25; In 20: 0.05 -0.62 3.73; In 41: 2.79 2.51 0.74; O 178: -2.24 0.94 -2.96", "about_this_form": ["This form came from a search for H on metal, which usually isn't the lowest at this charge: in r²SCAN a hydroxyl beside a metal–metal bond is often lower."], "atoms": [{"line": "O 1s of atom 126", "is": "the most changed O within 4 Å", "neighbours_(and_how_many_O_each_metal_has)": "In at 2.06 Å (4 O), In at 2.06 Å (4 O), In at 2.39 Å (6 O)", "from_the_defect_Å": 3.32, "in_the_perfect_film": "In at 2.02 Å (4 O), In at 2.06 Å (6 O), In at 2.39 Å (6 O)", "moved_from_there_Å": 0.2, "initial-state_shift_in_r²SCAN_eV": -0.28, "of_which_the_change_from_the_perfect_film_eV": 0.28, "shift_with_the_hole_eV": {"r²SCAN": -0.51, "LAK": -0.51, "HSE06": -0.52}}, {"line": "Ga 2p of atom 62", "is": "the nearest metal to an H on metal", "neighbours": "O at 1.95, 1.96, 1.97, 2.01 and 2.05 Å; H at 1.81 Å; nearest metal In at 3.12 Å", "from_the_defect_Å": 1.81, "in_the_perfect_film": "O at 1.92, 1.93, 1.94, 1.95 and 1.97 Å; nearest metal In at 3.09 Å", "moved_from_there_Å": 0.19, "initial-state_shift_in_r²SCAN_eV": -0.41, "of_which_the_change_from_the_perfect_film_eV": -0.07, "shift_with_the_hole_eV": {"r²SCAN": -0.58, "LAK": -0.57, "HSE06": -0.6}}], "other_atoms_within_4_Å": {"columns": "the atom (and its neighbours), its distance from the defect in Å, its initial-state shift in r²SCAN, and the change in that from the perfect film, in eV", "rows": ["In 42 (4 O and 1 H, was 6 O) 1.83 0.11 0.21", "O 125 (InGa2) 2.46 -0.55 -0.09", "O 114 (In2Ga) 2.52 -0.37 -0.06", "O 173 (In2Ga) 2.63 -0.25 -0.26", "O 82 (In2Ga) 2.69 -0.14 -0.06", "O 110 (InGa2) 2.71 -0.20 -0.27", "O 169 (In2Ga) 2.86 -0.78 0.07", "In 35 (5 O) 2.87 -0.13 -0.01", "O 163 (InGa2) 2.89 -0.05 0.06", "O 91 (In3) 2.98 -0.29 0.10", "Ga 57 (4 O) 3.02 -0.14 -0.03", "Ga 48 (4 O) 3.29 -0.11 -0.01", "In 13 (6 O) 3.35 -0.02 -0.15", "O 75 (In3Ga) 3.40 0.66 0.11", "O 74 (In2Ga) 3.61 -0.51 0.01", "Ga 54 (4 O) 3.76 -0.05 -0.01", "Ga 67 (5 O) 3.77 -0.12 0.03", "In 20 (4 O) 3.78 0.33 0.25", "In 41 (6 O) 3.83 -0.06 -0.01", "O 178 (In3Ga) 3.83 0.20 -0.05"]}, "initial-state_shifts_in_r²SCAN_of_the_cell's_108_O": {"mean_change_from_the_perfect_film_of_the_12_within_4_Å_eV": -0.01, "greatest_eV": {"here": 1.02, "at_the_same_sites_in_the_perfect_film": 1.0}, "number_over_+0.8_eV": {"here": 2, "at_the_same_sites_in_the_perfect_film": 2}}, "rough_addition_to_the_shifts_beside_the_defect_if_it_were_alone,_with_no_background_or_free_carriers,_as_a_point_charge_in_the_film's_calculated_static_permittivity_eV": -0.17, "mean_seconds_for_one_hole_on_16_vCPUs,_with_the_last_two_starting_from_r²SCAN's_orbitals": {"the start in PBEsol": 347, "r²SCAN": 587, "LAK": 628, "HSE06": 3198}, "run_times": ["r²SCAN ground state, with core levels and field gradients, in VASP, 2 runs (180 to 181 atoms): 719 to 1,201 s each on 16 vCPUs (AMD EPYC, Intel Xeon).", "single points with a core hole in r²SCAN, then LAK, then HSE06, in VASP, 2 runs (181 atoms): 4,632 to 4,890 s each on 16 vCPUs (AMD EPYC).", "LAK ground state, with core levels and field gradients, in VASP (181 atoms): 1,397 s on 16 vCPUs (AMD EPYC).", "HSE06 ground state, with core levels and field gradients, in VASP (181 atoms): 3,596 s on 16 vCPUs (Intel Xeon)."]}